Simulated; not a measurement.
{"formula": "AgCr2Te4", "space_group": "Fd-3m", "property": "phonon spectrum", "method": {"name": "harmonic phonons by finite displacements in r²SCAN+rVV10", "program": "The DFT code for the forces and phonopy 4.13 for the interpolation, with our own scripts for the force constants and sums", "known_error": "In our tests on crystals that r²SCAN makes magnetic metals, the highest optical frequency at Γ, without any longitudinal shift, was typically 4% from the measured one and at worst 19% (12 crystals), but it gave a stable ferromagnet (hcp Co) a large imaginary mode in two programs."}, "notes": ["The force constants are from frozen waves at 3 distinct wavevectors, on a superlattice that is at least 16 Å across.", "The electrons are smeared by 0.15 eV, which weakens any anomaly that comes from the Fermi surface.", "The sums over the modes are given whether or not the crystal survives to each temperature, and leave out anharmonicity, thermal expansion, the electrons' part and the spins' part.", "The k-points can move a metal's low modes far: in our tests a denser mesh raised one by half in one metal, and made a large imaginary one real in another.", "An instability that the Fermi surface causes between the calculated wavevectors could be missed, as could a weak one to a uniform strain.", "The Debye temperature is that of a Debye spectrum with the same mean frequency, and can lie far from the usual one, which rests on the sound waves.", "The dispersion's lines are in the reciprocal axes of the conventional cell, and run from Γ up to the wave that doubles the primitive cell. A point with * is interpolated, which is least sure for the lowest branches, and can make a real mode imaginary.", "The values leave out spin–orbit coupling.", "The remaining notes are on the crystal's structure and ground state.", "r²SCAN+rVV10 can give a metal moments that are too large, or that the real one lacks, and can choose the wrong order."], "values": {"has_imaginary_modes": false, "highest_frequency_cm-1": 243, "optical_frequencies_at_gamma_cm-1": [64, 64, 64, 66, 66, 66, 72, 72, 72, 101, 101, 101, 102, 102, 104, 104, 120, 120, 120, 146, 146, 146, 147, 161, 161, 161, 164, 208, 208, 213, 213, 213, 225, 225, 225, 237, 237, 237, 243], "frequencies_at_zone_boundary_cm-1": {"L": [31, 31, 48, 48, 60, 62, 62, 70, 74, 85, 87, 87, 87, 90, 90, 105, 105, 105, 105, 105, 116, 116, 131, 145, 149, 149, 156, 156, 160, 166, 210, 210, 211, 218, 218, 220, 220, 230, 231, 231, 232, 242], "X": [39, 39, 45, 45, 66, 66, 70, 70, 79, 79, 84, 84, 85, 85, 97, 97, 105, 105, 106, 106, 115, 115, 134, 134, 150, 150, 154, 154, 165, 165, 211, 211, 216, 216, 220, 220, 222, 222, 230, 230, 235, 235]}, "dispersion_cm-1": {"(ζ, 0, 0)": {"ζ = 0": [0, 0, 0, 64, 64, 64, 66, 66, 66, 72, 72, 72, 101, 101, 101, 102, 102, 104, 104, 120, 120, 120, 146, 146, 146, 147, 161, 161, 161, 164, 208, 208, 213, 213, 213, 225, 225, 225, 237, 237, 237, 243], "ζ = 1/2*": [23, 23, 46, 57, 57, 64, 64, 68, 69, 70, 79, 79, 92, 100, 101, 101, 105, 105, 106, 113, 118, 118, 137, 143, 147, 147, 158, 158, 163, 165, 209, 211, 213, 214, 214, 224, 224, 225, 234, 234, 234, 241], "ζ = 1": [39, 39, 45, 45, 66, 66, 70, 70, 79, 79, 84, 84, 85, 85, 97, 97, 105, 105, 106, 106, 115, 115, 134, 134, 150, 150, 154, 154, 165, 165, 211, 211, 216, 216, 220, 220, 222, 222, 230, 230, 235, 235]}, "(ζ, ζ, 0)": {"ζ = 0": [0, 0, 0, 64, 64, 64, 66, 66, 66, 72, 72, 72, 101, 101, 101, 102, 102, 104, 104, 120, 120, 120, 146, 146, 146, 147, 161, 161, 161, 164, 208, 208, 213, 213, 213, 225, 225, 225, 237, 237, 237, 243], "ζ = 1/2*": [30, 35, 49, 53, 61, 62, 65, 67, 72, 73, 77, 88, 89, 99, 99, 101, 103, 105, 106, 107, 113, 117, 135, 141, 150, 150, 155, 155, 163, 166, 210, 211, 212, 215, 217, 221, 223, 227, 231, 232, 234, 241], "ζ = 1": [39, 39, 45, 45, 66, 66, 70, 70, 79, 79, 84, 84, 85, 85, 97, 97, 105, 105, 106, 106, 115, 115, 134, 134, 150, 150, 154, 154, 165, 165, 211, 211, 216, 216, 220, 220, 222, 222, 230, 230, 235, 235]}, "(ζ, ζ, ζ)": {"ζ = 0": [0, 0, 0, 64, 64, 64, 66, 66, 66, 72, 72, 72, 101, 101, 101, 102, 102, 104, 104, 120, 120, 120, 146, 146, 146, 147, 161, 161, 161, 164, 208, 208, 213, 213, 213, 225, 225, 225, 237, 237, 237, 243], "ζ = 1/4*": [18, 18, 43, 58, 58, 63, 63, 63, 67, 75, 78, 78, 96, 96, 103, 104, 104, 105, 105, 112, 118, 118, 138, 146, 147, 147, 159, 159, 161, 165, 209, 209, 212, 214, 214, 223, 223, 226, 234, 234, 236, 242], "ζ = 1/2": [31, 31, 48, 48, 60, 62, 62, 70, 74, 85, 87, 87, 87, 90, 90, 105, 105, 105, 105, 105, 116, 116, 131, 145, 149, 149, 156, 156, 160, 166, 210, 210, 211, 218, 218, 220, 220, 230, 231, 231, 232, 242]}}, "density_of_states": {"bin_width_cm-1": 20, "percent_of_modes": [0, 4, 7, 14, 11, 17, 3, 11, 5, 0, 12, 15, 1]}, "mean_frequency_cm-1": 135, "mean_frequency_by_element_cm-1": {"Ag": 100, "Cr": 199, "Te": 111}, "debye_temperature_of_the_mean_frequency_K": 258, "widest_gap_cm-1": 42, "branch_groups": [{"branches": 22, "range_cm-1": [0, 120], "kinetic_energy_percent": {"Te": 75, "Ag": 18}}, {"branches": 8, "range_cm-1": [131, 166], "kinetic_energy_percent": {"Te": 68, "Ag": 26}}, {"branches": 12, "range_cm-1": [208, 243], "kinetic_energy_percent": {"Cr": 83, "Te": 17}}], "zero_point_energy_meV_per_atom": 25.0, "vibrational_free_energy_meV_per_atom": {"50 K": 24, "100 K": 18, "200 K": -6, "298 K": -42, "600 K": -196, "1000 K": -460}, "vibrational_entropy_J_per_K_mol_atoms": {"50 K": 6.1, "100 K": 16.0, "200 K": 30.3, "298 K": 39.7, "600 K": 56.7, "1000 K": 69.4}, "isochoric_heat_capacity_J_per_K_mol_atoms": {"50 K": 10.2, "100 K": 18.1, "200 K": 22.8, "298 K": 23.9, "600 K": 24.7, "1000 K": 24.8}, "isochoric_specific_heat_at_298_K_J_per_g_K": 0.232, "mean_on_site_force_constant_N_per_m": {"Ag": 76, "Cr": 131, "Te": 110}, "rms_displacement_along_one_axis_at_298_K_Å": {"Ag": 0.121, "Cr": 0.105, "Te": 0.106}, "rms_displacement_along_one_axis_at_0_K_Å": {"Ag": 0.044, "Cr": 0.045, "Te": 0.039}}, "structure": {"origin_choice": 2, "cell": {"a": 11.422}, "sites": [["Ag", "8a", 0.125, 0.125, 0.125], ["Cr", "16d", 0.5, 0.5, 0.5], ["Te", "32e", 0.2618, 0.2618, 0.2618]], "relaxed_in": "r²SCAN+rVV10", "starting_structure": "a measured one from the Crystallography Open Database"}, "ground_state": {"method": "r²SCAN+rVV10", "program": "dft", "energy_above_hull_meV_per_atom": 0, "magnetic_order": "ferromagnetic"}, "notes_on_the_results": {"notes": ["The zone's boundary is listed only where a wave doubles the cell. The softest mode there has 74% of its kinetic energy on Te, 14% on Cr and 12% on Ag, and moves the atoms mostly across the wavevector. Te moves furthest.", "The forces are those of its calculated ferromagnetic order at 0 K.", "The remaining notes are on the crystal's structure and ground state.", "Spin–orbit coupling takes the ground state's density of states at the Fermi level from 0.37 to 0.29 per eV per atom."]}, "run_times": {"this_property": ["r²SCAN+rVV10 single point, 15 runs (spin-polarised): from 19 s (14 atoms, 6×6×6 k-mesh) to 5.9 min (28 atoms, 108 k-points) on 16 vCPUs (AMD EPYC), summing to 51 min.", "phonopy, phonon spectrum and thermal properties from given force constants (14 atoms): 2 s on 4 vCPUs (AMD EPYC).", "phonopy, phonon density of states from given force constants (14 atoms): 2 s on 4 vCPUs (AMD EPYC).", "phonopy, phonon dispersion from given force constants (14 atoms): 2 s on 4 vCPUs (AMD EPYC).", "Together these used 14 vCPU-hours."]}}